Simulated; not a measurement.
{"formula": "Cs2HgF4", "space_group": "I4/mmm", "property": "vacancy", "of": {"defect": "F vacancy", "site": ["F", "4e", 0, 0, 0.1545], "charge": 0}, "method": {"name": "r²SCAN supercell, relaxed in a fixed cell", "program": "dft", "known_error": "In 25 pure metals the vacancy's energy was 0.3 eV from the measured one on average and up to 1.1 eV off, and five vacancies other than O's in compounds with a gap were 0.2 to 1.1 eV too low; no alloy or metallic compound was checked, and of magnetic compounds only two oxides, whose O vacancies were 0.3 and 0.9 eV too high."}, "notes": ["It is in a supercell of 63 atoms that repeats every 12.2 Å.", "In the compound the chemical potential of F is at most its element's, and wherever it is lower, the vacancy costs less by as much.", "Only the neutral defect was calculated, though in a crystal with a gap a charged one may cost less.", "An element's sites are numbered in the order in which the structure lists them.", "The values leave out spin–orbit coupling.", "The remaining notes are on the crystal's structure and ground state.", "The gap of a halide in r²SCAN is typically 25 to 35% too narrow, by our tests.", "With spin–orbit coupling a gap in r²SCAN is usually too narrow, so it needn't be nearer the real one than the gap without."], "values": {"formation_energy_with_its_atom_put_in_its_element_eV": 4.07, "the_same_with_no_atom_moved_eV": 4.38, "element_as": "F₂ molecules", "change_of_net_moment_muB": 1.0}, "structure": {"cell": {"a": 4.646, "c": 14.506}, "sites": [["Cs", "4e", 0, 0, 0.3569], ["Hg", "2a", 0, 0, 0], ["F", "4c", 0, 0.5, 0], ["F", "4e", 0, 0, 0.1545]], "relaxed_in": "r²SCAN", "starting_structure": "a calculated one from the Materials Project"}, "ground_state": {"method": "r²SCAN", "program": "dft", "energy_above_hull_meV_per_atom": 0, "magnetic_order": "none"}, "notes_on_the_results": {"notes": ["Of the sites that DFT relaxed, the cheapest is F2.", "Relaxing moves the nearest atom, Hg, by 0.34 Å inwards.", "The crystal's gap in r²SCAN is 2.59 eV, and the vacancy leaves 1.0 electrons in it, about 1.5 eV above the valence band, and 1.0 empty states in it, about 2.3 eV above the valence band.", "A learned potential (PET-OMat) gave DFT its first guesses, and found no other low minimum by pushing the atoms around this vacancy. From the undistorted crystal, DFT reached the same energy. Also relaxed: F1, 0.02 eV higher (its largest move is Hg's 0.83 Å, its shortest new contact is Hg–Hg at 2.99 Å and its highest filled level lies about 0.9 eV above the valence band)."]}, "run_times": {"this_property": ["The learned potential PET-OMat, relaxations of a supercell with a vacancy (62 atoms, 2 defect positions): 39 s on 16 vCPUs (AMD EPYC).", "r²SCAN relaxation in a fixed cell, 9 runs (4 k-points): from 16 s (62 atoms, 7 steps) to 49 s (62 atoms, spin-polarised, 10 steps) on 16 vCPUs (AMD EPYC), summing to 4.1 min.", "r²SCAN single point, 7 runs (62 atoms, spin-polarised): from 18 s (4 k-points) to 41 s (16 k-points) on 16 vCPUs (AMD EPYC), summing to 3.1 min.", "r²SCAN single point, 6 runs: from 5 s (7 atoms, 144 k-points) to 65 s (62 atoms, 4 k-points, spin-polarised) on 4 vCPUs (AMD EPYC), summing to 4.8 min.", "Together these used 2.4 vCPU-hours.", "Its runs, timed or not, include those on the perfect crystal, but not any shared ones behind its element's energy."]}}